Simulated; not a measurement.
{"property": "core-level binding energies and their shifts (XPS)", "surface": "fluorinated monoclinic HfO₂(-111), with 18.3 F per nm²", "species": "Hf(NMe2)4 (tetrakis(dimethylamido)hafnium), adsorbed whole. 2 of its N are each bonded to 1 Hf of the surface; its Hf is bonded to 2 F of the surface. Within the slab 2 Hf–O and 2 Hf–F bonds opened and 1 Hf–F bond formed.", "structure_from": "r²SCAN+rVV10 in our DFT code relaxed it, after a search with a learned potential. It's a structure in which the adsorbate stays whole, but not the lowest. In that functional it lies at -2.54 eV from the clean slab and the free adsorbate.", "series": ["Core levels after adsorption of compounds of Hf on fluorinated monoclinic HfO₂(-111), with 18.3 F per nm², changing the ligands", "Core levels after adsorption of the compounds M(NMe2)4 on fluorinated monoclinic HfO₂(-111), with 18.3 F per nm², changing the central atom M", "Core levels after adsorption of Hf(NMe2)4 on fluorinated crystalline oxides, changing the oxide", "Core levels after adsorption of Hf(NMe2)4 on monoclinic HfO₂(-111), changing how the surface is ended"], "slab": "The slab was cut from the bulk crystal, with 3 trilayers, of which the lowest is held. Some of the top layer's O were each exchanged for two F, at places that were sought with the learned potential PET-MAD and ranked in r²SCAN+rVV10. That layer is an oxyfluoride, with about a quarter of the F below the surface. Its back has the same ending, which is held too. Here its cell has 48 F, 37 Hf, 48 O, 8 C, 4 N and 24 H in all, on 1.31 nm², which makes 0.76 of the added species per nm². The clean face is metastable, as a rearranged form of a slab of 132 atoms lies about 2.0 eV lower in r²SCAN+rVV10.", "definition": "A binding energy is the energy that takes one electron out of that atom's core shell, with the other electrons relaxed and the nuclei held, as in the main line of an X-ray photoelectron spectrum (XPS). It counts from the clean face's vacuum level, with the substrate's own lines held where they are on the clean face, as spectra are aligned in practice. A measured spectrum counts from the sample's Fermi level, and so lies several eV lower, so it's the distances between the lines here, the substrate's included, that compare with one. A shift is this line less the other, so that a positive one is a higher binding energy. Its initial-state part is the change in the depth of the shell's Kohn–Sham level without a hole, and its final-state part is the rest, which is negative where the hole is better screened. Satellites, multiplets and vibrations are left out.", "method": "Plane-wave PAW DFT in VASP 6.6.1, in r²SCAN, HSE06 and PBEsol, all on that one structure, with a cutoff of 450 eV, real-space projectors, Gaussian smearing of 0.05 eV, the Γ point, and the Coulomb kernel cut off across the vacuum. The PAW files are F, Hf_sv_GW, O, C, N_GW and H. Each energy is the difference of two self-consistent total energies, with and without the hole (ΔSCF). The hole is spherical and has no spin, and the rest of the core is frozen. The runs have no spin. The electron leaves the slab. Our own classical correction turns the thin slab, with a hole in every cell, into a thick solid with one hole. It treats the hole as a charge in a layered dielectric (after Komsa and Pasquarello, Phys. Rev. Lett. 110, 095505, 2013), whose permittivity is the slab's own answer to a field in r²SCAN. With a hole the bands' fillings are held, with few or no empty bands, so VASP's warnings of too few bands and of their order are expected. The energy is minimised until a step gains under 3 meV, or for at most 16 steps (twice, if those still gain over 30), in PBEsol from the ground state's orbitals, and then in each other functional from the last one's. That aims at the state which grows out of the ground state, though where the hole pulls an empty level down, electrons can drift into it. Charges are Bader's, from critic2, and count the hole's own. They're only a rough guide to a shift, since a hole makes its atom's basin swell, and the border between two atoms of one element moves easily. So a species' gain of Bader electrons overstates what the hole draws from the slab, most of all where its atom is bonded to the surface. A bond here is a distance within about 0.4 Å of the sum of two covalent radii.", "scale": "The calculation gives only differences, so each functional is made to match one measured line of each element, which no shift depends on: Hf 4f7/2 at 14.2 eV from the Fermi level in hafnium (as given by the X-Ray Data Booklet), with HSE06 made to match r²SCAN on HfCl4 gas instead; N 1s at 405.52 eV in NH3 gas (as given by Jana and Herbert, 2023); C 1s at 290.84 eV in CH4 gas (as given by Wang and Chong, 2025); F 1s at 694.31 eV in HF gas (as given by Beach, 1985); O 1s at 539.9 eV in H2O gas (as given by Ozaki et al., 2016). ", "known_errors": "Our lab check was on OH, water and small molecules on oxides, half of them on TiO₂. r²SCAN missed 14 measured shifts between two lines of one element in one sample by 0.30 eV on average, or 11% of their mean size (HSE06 by 0.31 eV and PBEsol by 0.29 eV), and by 1.1 at most, and had the right sign in 14 of the 14 of 0.2 eV or more. It missed 4 distances between lines of unlike elements by 0.34 eV on average, or 0.16% (HSE06 by 0.26 eV and PBEsol by 0.53 eV), and by 0.5 at most. That met our own marks. It had no case like this one, with such a species on this sort of substrate, so these values' errors may be larger. A transition metal's own line in a compound is less sure: r²SCAN missed 6 measured shifts of Ti, Cr, Fe and Co between gases by 0.45 eV on average, or 18% (HSE06 by 0.30 eV). The scale of Hf is set in a metallic crystal, and carries over to other materials less well. On such scales r²SCAN's binding energies of gases were off from measurements by -0.1 to +0.1 eV for Sn, -1.2 to -0.3 eV for Ti, -1.1 to -0.3 eV for Cr, +0.3 to +0.4 eV for Fe and +0.2 to +0.9 eV for Co (at most 0.3%), and no other element was tested. A distance between such a line and another element's has that error too, and shifts between like compounds should be surer. On the molecules by which we chose the PAW files, r²SCAN's shifts differed on average from those of all-electron PySCF, whose whole core relaxes, by 0.04 eV for Hf (2%; 3 molecules; 0.25 eV in the final-state part alone), 0.04 eV for N (1%; 8 molecules; 0.02 eV in the final-state part alone), 0.05 eV for C (1%; 10 molecules; 0.03 eV in the final-state part alone), 0.03 eV for F (3%; 8 molecules; 0.01 eV in the final-state part alone) and 0.03 eV for O (2%; 8 molecules; 0.05 eV in the final-state part alone). In tests on a few insulators and semiconductors, a line moved by 0.03 eV on average and 0.16 at most with the holes twice as far apart, at the same coverage (21 holes, in PBEsol); by 0.03 eV on average and 0.10 at most with a thicker slab (9 holes, in PBEsol); by 0.01 eV on average and 0.08 at most with a finer k-mesh (15 holes, in PBEsol); by 0.03 eV on average and 0.13 at most with a cutoff of 600 eV and exact projectors (9 holes, in r²SCAN). Between our thin slabs of one compound, the distance of the substrate's own lines from each other varies by up to about 0.4 eV (0.7 in SrTiO₃). No shift of a surface species from a free molecule was checked against measurements, and such a one also has the error of the face's vacuum level. The lines are for this coverage, and include the field of the species in the other cells. In three PBEsol tests outside metals, a quarter of the coverage moved a line by 0.14 to 0.37 eV, or 14 to 27% of the species' change to the vacuum level. A line also depends on its structure: bonds 0.02 Å shorter moved one molecule's Hf 4f by 0.22 eV.", "not_calculated": "The lines of 4 further sorts of atom in or beside the species.", "substrate": {"about": "Its own lines are of a hole on one atom near the clean slab's middle, which is only 5 Å under its outermost atoms, moved by their initial-state shifts to the mean of that element's atoms there.", "binding_energy_eV": {"Hf 4f7/2": {"r²SCAN": 23.8, "HSE06": 23.9, "PBEsol": 23.3}, "O 1s": {"r²SCAN": 537.84, "HSE06": 537.95, "PBEsol": 537.83}}, "standard_deviation_of_those_atoms'_levels_in_r²SCAN_eV": {"Hf": 0.08, "O": 0.21}, "electronic_permittivity_in_the_slab's_middle_in_r²SCAN": 4.4, "change_of_the_vacuum_level_from_the_clean_face's_in_r²SCAN_eV": -2.31}, "lines": [{"line": "Hf 4f7/2", "atom": "Hf1", "which_is": "Hf in Hf(NMe2)4, bonded to 4 N, and to 2 F of the surface", "atoms_like_it_with_itself": 1, "bond_lengths_ang": {"N": [1.99, 2.01, 2.3, 2.35], "surface F": [2.15, 2.49]}, "height_over_the_clean_face's_outermost_heavy_atom_ang": 1.6, "binding_energy_eV": {"r²SCAN": 23.09, "HSE06": 23.16, "PBEsol": 22.69}, "shifts": [{"from": "the substrate's own line", "eV": {"r²SCAN": -0.71, "HSE06": -0.74, "PBEsol": -0.61}, "initial-state_part_in_r²SCAN_eV": -0.74, "final-state_part_in_r²SCAN_eV": 0.03}, {"from": "free Hf(NMe2)4's Hf bonded to 4 N", "eV": {"r²SCAN": 2.89, "HSE06": 2.97, "PBEsol": 2.77}, "initial-state_part_in_r²SCAN_eV": 3.74, "final-state_part_in_r²SCAN_eV": -0.85}], "in_r²SCAN": {"bader_charge_without_and_with_the_hole_e": [2.41, 2.41], "species'_gain_of_bader_electrons_with_the_hole": 0.19, "correction_for_the_hole's_images_already_included_eV": 2.96}}, {"line": "N 1s", "atom": "N2", "which_is": "N in Hf(NMe2)4, bonded to 2 C and Hf, and to Hf of the surface", "atoms_like_it_with_itself": 1, "bond_lengths_ang": {"C": [1.47, 1.48], "Hf": [2.3], "surface Hf": [2.45]}, "height_over_the_clean_face's_outermost_heavy_atom_ang": 0.8, "binding_energy_eV": {"r²SCAN": 404.86, "HSE06": 405.03, "PBEsol": 404.95}, "shifts": [{"from": "free Hf(NMe2)4's N bonded to 2 C and Hf", "eV": {"r²SCAN": 1.9, "HSE06": 2.03, "PBEsol": 1.82}, "initial-state_part_in_r²SCAN_eV": 3.09, "final-state_part_in_r²SCAN_eV": -1.19}], "in_r²SCAN": {"bader_charge_without_and_with_the_hole_e": [-1.27, -1.2], "species'_gain_of_bader_electrons_with_the_hole": 0.21, "correction_for_the_hole's_images_already_included_eV": 2.81}}, {"line": "N 1s", "atom": "N3", "which_is": "N in Hf(NMe2)4, bonded to 2 C and Hf, and to Hf of the surface", "atoms_like_it_with_itself": 1, "bond_lengths_ang": {"C": [1.48, 1.49], "Hf": [2.35], "surface Hf": [2.16]}, "height_over_the_clean_face's_outermost_heavy_atom_ang": 1.2, "binding_energy_eV": {"r²SCAN": 405.44, "HSE06": 405.61, "PBEsol": 405.5}, "shifts": [{"from": "free Hf(NMe2)4's N bonded to 2 C and Hf", "eV": {"r²SCAN": 2.48, "HSE06": 2.6, "PBEsol": 2.37}, "initial-state_part_in_r²SCAN_eV": 3.51, "final-state_part_in_r²SCAN_eV": -1.03}], "in_r²SCAN": {"bader_charge_without_and_with_the_hole_e": [-1.29, -1.2], "species'_gain_of_bader_electrons_with_the_hole": 0.25, "correction_for_the_hole's_images_already_included_eV": 2.84}}, {"line": "C 1s", "atom": "C4", "which_is": "C in Hf(NMe2)4, bonded to 3 H and N", "atoms_like_it_with_itself": 8, "bond_lengths_ang": {"H": [1.09, 1.09, 1.09], "N": [1.48]}, "height_over_the_clean_face's_outermost_heavy_atom_ang": 1.8, "binding_energy_eV": {"r²SCAN": 292.31, "HSE06": 292.4, "PBEsol": 292.18}, "shifts": [{"from": "free Hf(NMe2)4's C bonded to 3 H and N (the mean of 8 such atoms, at 290.92 eV in r²SCAN, which lie from 290.85 to 290.98)", "eV": {"r²SCAN": 1.39, "HSE06": 1.46, "PBEsol": 1.29}, "initial-state_part_in_r²SCAN_eV": 2.33, "final-state_part_in_r²SCAN_eV": -0.94}], "in_r²SCAN": {"bader_charge_without_and_with_the_hole_e": [0.31, -0.8], "species'_gain_of_bader_electrons_with_the_hole": 0.15, "range_of_the_like_atoms'_initial-state_shifts_from_this_one_eV": [-0.59, 0.31], "correction_for_the_hole's_images_already_included_eV": 2.9}}, {"line": "N 1s", "atom": "N5", "which_is": "N in Hf(NMe2)4, bonded to 2 C and Hf", "atoms_like_it_with_itself": 2, "bond_lengths_ang": {"C": [1.45, 1.46], "Hf": [1.99]}, "height_over_the_clean_face's_outermost_heavy_atom_ang": 2.3, "binding_energy_eV": {"r²SCAN": 404.75, "HSE06": 404.82, "PBEsol": 404.84}, "shifts": [{"from": "free Hf(NMe2)4's N bonded to 2 C and Hf", "eV": {"r²SCAN": 1.79, "HSE06": 1.82, "PBEsol": 1.71}, "initial-state_part_in_r²SCAN_eV": 2.67, "final-state_part_in_r²SCAN_eV": -0.88}], "in_r²SCAN": {"bader_charge_without_and_with_the_hole_e": [-1.3, -1.19], "species'_gain_of_bader_electrons_with_the_hole": 0.13, "range_of_the_like_atoms'_initial-state_shifts_from_this_one_eV": [0.0, 0.26], "correction_for_the_hole's_images_already_included_eV": 2.99}}, {"line": "Hf 4f7/2", "atom": "Hf6", "which_is": "surface Hf bonded to 5 F and 2 O, and to N of the species", "atoms_like_it_with_itself": 1, "bond_lengths_ang": {"F": [2.02, 2.02, 2.15, 2.19, 2.24], "O": [2.12, 2.73], "species N": [2.16]}, "height_over_the_clean_face's_outermost_heavy_atom_ang": -1.0, "doubt": "Its energy was slow to settle, probably as electrons drifted into a level that the hole pulls down. So every functional's value may include some or all of that transfer, and a measured line may be split, or lie higher. ", "binding_energy_eV": {"r²SCAN": 25.22, "HSE06": 25.39, "PBEsol": 24.66}, "shifts": [{"from": "the substrate's own line", "eV": {"r²SCAN": 1.42, "HSE06": 1.49, "PBEsol": 1.36}, "initial-state_part_in_r²SCAN_eV": 1.2, "final-state_part_in_r²SCAN_eV": 0.22}], "in_r²SCAN": {"bader_charge_without_and_with_the_hole_e": [2.71, 2.84], "correction_for_the_hole's_images_already_included_eV": 2.69}}, {"line": "F 1s", "atom": "F7", "which_is": "surface F bonded to Hf, and to Hf of the species", "atoms_like_it_with_itself": 1, "bond_lengths_ang": {"Hf": [2.02], "species Hf": [2.49]}, "height_over_the_clean_face's_outermost_heavy_atom_ang": -0.3, "binding_energy_eV": {"r²SCAN": 692.42, "HSE06": 692.43, "PBEsol": 692.24}, "in_r²SCAN": {"bader_charge_without_and_with_the_hole_e": [-0.75, -0.03], "correction_for_the_hole's_images_already_included_eV": 2.72}}, {"line": "O 1s", "atom": "O8", "which_is": "surface O bonded to 3 Hf", "atoms_like_it_with_itself": 2, "bond_lengths_ang": {"Hf": [2.04, 2.08, 2.15]}, "height_over_the_clean_face's_outermost_heavy_atom_ang": -3.3, "binding_energy_eV": {"r²SCAN": 537.5, "HSE06": 537.62, "PBEsol": 537.48}, "shifts": [{"from": "the substrate's own line", "eV": {"r²SCAN": -0.34, "HSE06": -0.32, "PBEsol": -0.35}, "initial-state_part_in_r²SCAN_eV": -0.35, "final-state_part_in_r²SCAN_eV": 0.01}], "in_r²SCAN": {"bader_charge_without_and_with_the_hole_e": [-1.29, -0.78], "correction_for_the_hole's_images_already_included_eV": 2.47}}, {"line": "Hf 4f7/2", "atom": "Hf9", "which_is": "surface Hf bonded to 3 O and 5 F, and to N of the species", "atoms_like_it_with_itself": 1, "bond_lengths_ang": {"O": [1.99, 2.16, 2.28], "F": [2.15, 2.2, 2.22, 2.3, 2.59], "species N": [2.45]}, "height_over_the_clean_face's_outermost_heavy_atom_ang": -1.6, "binding_energy_eV": {"r²SCAN": 25.1, "HSE06": 25.28, "PBEsol": 24.54}, "shifts": [{"from": "the substrate's own line", "eV": {"r²SCAN": 1.3, "HSE06": 1.39, "PBEsol": 1.24}, "initial-state_part_in_r²SCAN_eV": 1.36, "final-state_part_in_r²SCAN_eV": -0.06}], "in_r²SCAN": {"bader_charge_without_and_with_the_hole_e": [2.71, 2.8], "correction_for_the_hole's_images_already_included_eV": 2.61}}], "agreement_of_the_functionals": {"shifts_whose_sign_they_agree_on": 9, "shifts_whose_sign_they_disagree_on": 0, "their_mean_span": "0.15 eV, or 10% of the shifts' mean size"}, "clean_face's_top_atoms'_binding_energies_in_r²SCAN_eV": ["F bonded to Hf, 0.0 Å deep: 690.96", "Hf bonded to 5 F and 3 O, 1.8 Å deep: 24.59", "O bonded to 3 Hf, 1.9 Å deep: 538.40", "F bonded to 2 Hf, 0.9 Å deep: 692.22", "F bonded to 3 Hf, 1.4 Å deep: 693.89", "Hf bonded to 5 F and 4 O, 2.1 Å deep: 25.17", "Hf bonded to 3 O and 4 F, 2.2 Å deep: 24.73", "Hf bonded to 3 F and 4 O, 2.7 Å deep: 24.60"], "structure": {"about": "In Å, with z along the outward normal. The atoms with lines are numbered, and the rest of the species and the slab's nearest atoms follow.", "cell_ang": [[11.87, 0.0, 0.0], [-4.945, 11.033, 0.0], [0.0, 0.0, 27.0]], "atoms": ["Hf1 0.00 0.00 0.00", "N2 -1.92 -0.96 -0.81", "N3 1.30 1.92 -0.42", "C4 0.86 3.18 0.20", "N5 1.11 -1.49 0.72", "Hf6 1.26 1.79 -2.58", "F7 1.66 -0.06 -1.86", "O8 2.98 3.92 -4.86", "Hf9 -1.88 -0.40 -3.20", "C 2.66 1.63 0.13", "H 3.33 2.48 -0.06", "H 2.59 1.48 1.21", "H 3.10 0.74 -0.32", "H 0.93 3.09 1.29", "H -0.16 3.43 -0.07", "H 1.51 4.01 -0.11", "C -1.93 -2.41 -0.53", "C -3.10 -0.41 -0.10", "H -1.03 -2.89 -0.89", "H -2.00 -2.58 0.55", "H -2.81 -2.88 -0.97", "H -2.96 -0.50 0.98", "H -4.01 -0.96 -0.38", "H -3.27 0.64 -0.35", "C 2.39 -2.07 0.34", "C 0.48 -2.30 1.75", "H 2.88 -1.50 -0.45", "H 2.25 -3.10 -0.03", "H 3.07 -2.11 1.20", "H -0.49 -1.89 2.05", "H 0.31 -3.33 1.39", "H 1.11 -2.36 2.65", "C -1.70 1.88 1.62", "N -0.70 0.83 1.69", "C -0.24 0.66 3.06", "H -1.96 2.12 0.58", "H -2.63 1.59 2.12", "H -1.34 2.81 2.08", "H 0.57 -0.06 3.11", "H 0.12 1.62 3.47", "H -1.05 0.32 3.72", "O -2.69 -2.20 -3.46", "F 2.02 3.66 -2.60", "Hf 4.33 3.29 -3.46", "Hf 1.68 5.44 -4.30", "O 3.29 1.59 -3.18", "Hf 2.41 3.49 -6.89", "F -0.30 1.48 -4.02", "F -0.16 -1.57 -2.65", "F -0.64 0.85 -1.87", "O -0.79 -1.00 -4.96", "F -0.38 3.20 -2.28", "F -3.99 -0.21 -2.53", "F -0.94 -4.53 -2.44", "O -3.48 -0.02 -4.78", "F -2.67 1.76 -3.07", "F 3.97 -3.63 -1.55", "F 4.52 3.79 -1.63", "O 1.90 5.56 -6.44", "F 2.77 -1.96 -3.10", "F 4.63 -0.49 -1.96", "F 1.91 8.43 -2.17", "F 3.41 5.62 -2.96", "O 1.86 -0.07 -4.49", "F 0.30 3.91 -4.61"]}, "run_times": ["the ground state of a slab in VASP, in PBEsol and then r²SCAN and then HSE06, with its answer to a field (169 atoms): 6,059 s on 16 vCPUs (AMD EPYC).", "a core hole of a slab in VASP, in PBEsol and then r²SCAN and then HSE06, 9 runs (169 atoms): 2,696 to 6,008 s each on 16 vCPUs (AMD EPYC, Intel Xeon)."]}